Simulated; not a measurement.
{"formula": "BaSrNiRh", "space_group": "R3m", "property": "Bader charges", "method": {"name": "r²SCAN+rVV10, with Bader's analysis of the density", "program": "our DFT code", "known_error": "In our tests on over 100 crystals, our DFT code's and VASP's mean charges of an element differed by 0.01 e in the median, and by about 0.3 e at most, in perchlorates, where our DFT code's match a calculation with all the electrons."}, "notes": ["A Bader charge is not an oxidation state: in a salt it's usually smaller, and in an alloy it also counts how the atoms share the space.", "Our own script averages the atoms' charges, and gives any maximum of the density on a bond between two like atoms of a non-metal or metalloid to those atoms.", "Electrons between the atoms, as in an electride, count as an atom's unless the density has a maximum there."], "caution": "The crystal's structure or ground state is in some doubt; see the notes after the results.", "values": {"mean_charges_e": {"Ba": 0.84, "Sr": 0.99, "Ni": -0.61, "Rh": -1.22}, "mean_basin_volumes_Å3": {"Ba": 41.6, "Sr": 34.6, "Ni": 20.6, "Rh": 28.9}}, "structure": {"cell": {"a": 4.221, "c": 24.45}, "sites": [["Ba", "3a", 0, 0, 0], ["Sr", "3a", 0, 0, 0.1627], ["Ni", "3a", 0, 0, 0.7513], ["Rh", "3a", 0, 0, 0.4169]], "relaxed_in": "r²SCAN+rVV10", "starting_structure": "a calculated one from the Alexandria database"}, "ground_state": {"method": "r²SCAN+rVV10", "program": "our DFT code", "energy_above_hull_meV_per_atom": 7, "magnetic_order": "ferromagnetic", "kind_of_order_is_decided_in_this_method": false}, "notes_on_the_results": {"notes": ["The remaining notes are on the crystal's structure and ground state.", "The magnetic order is undecided, since a rougher run with opposed spins, which are slight within the atomic spheres, ended near or below parallel spins and wasn't followed up. DFT often gives a metal weak moments that the real one lacks, so this one's may not be real."]}, "run_times": {"this_property": ["Our DFT code, r²SCAN+rVV10 single point with Bader charges, 2 runs (4 atoms, 2,048 k-points, spin-polarised): 54 to 91 s each on 16 vCPUs (AMD EPYC)."]}}